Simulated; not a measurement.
{"formula": "Hf2PdAl8", "space_group": "P4/mmm", "property": "electric field gradients and quadrupole couplings", "method": {"name": "r²SCAN", "program": "our DFT code", "known_error": "In our tests on 74 crystals, 83 quadrupole couplings of various elements lay typically 10% from the measured ones, and within 25% four times in five, though small ones can be far off."}, "notes": ["The gradients are for atoms at rest. Vzz is the tensor's principal value of largest size. A coupling is the size of eQVzz/h, for the isotope's tabulated quadrupole moment Q (Stone, IAEA, INDC(NDS)-0833, 2021). A site's number counts its element's sites in the structure's order.", "Spin–orbit coupling is left out, which can move the gradients at and beside Hf. In our tests it moved some heavy elements' by next to nothing, and Bi's in Bi₂Se₃ by over half.", "The gradient at Pd is what is left of large parts that cancel. In our repeats of gradients over 0.3 × 10²¹ V/m² that passed our other checks, our DFT code's and VASP's sizes differed by over a quarter at 3 of 36 sites of Pd and 12 of 55 of Pt."], "caution": "Some of these results are doubtful; see the notes after them.", "structure": {"cell": {"a": 4.139, "c": 10.842}, "sites": [["Hf", "2g", 0, 0, 0.3183], ["Pd", "1a", 0, 0, 0], ["Al", "2e", 0, 0.5, 0.5], ["Al", "2h", 0.5, 0.5, 0.311], ["Al", "4i", 0, 0.5, 0.132]], "relaxed_in": "r²SCAN", "starting_structure": "a calculated one from the Alexandria database"}, "values": {"sites": {"Hf": {"Vzz_1e21_V_per_m2": -3.06, "asymmetry": 0.0, "isotope": "177Hf", "quadrupole_coupling_size_MHz": 249, "highest_NQR_line_MHz": 53.4}, "Pd": {"Vzz_1e21_V_per_m2": 4.55, "asymmetry": 0.0, "isotope": "105Pd", "quadrupole_coupling_size_MHz": 72.6, "highest_NQR_line_MHz": 21.8}, "Al1": {"Vzz_1e21_V_per_m2": 2.8, "asymmetry": 0.0, "Vzz_axis": "at right angles to c", "isotope": "27Al", "quadrupole_coupling_size_MHz": 9.93, "highest_NQR_line_MHz": 2.98}, "Al2": {"Vzz_1e21_V_per_m2": 1.62, "asymmetry": 0.0, "Vzz_axis": "along c", "isotope": "27Al", "quadrupole_coupling_size_MHz": 5.75, "highest_NQR_line_MHz": 1.72}, "Al3": {"Vzz_1e21_V_per_m2": 3.05, "asymmetry": 0.46, "Vzz_axis": "at right angles to c", "isotope": "27Al", "quadrupole_coupling_size_MHz": 10.8, "highest_NQR_line_MHz": 3.12}}}, "ground_state": {"method": "r²SCAN", "program": "our DFT code", "energy_above_hull_meV_per_atom": 44, "magnetic_order": "none"}, "notes_on_the_results": {"notes": ["By Löwdin's projections, Al1's p orbital along the axis of Vzz holds 0.61 electrons, and the two across it 0.77 each on average; Al2's p orbital along the axis of Vzz holds 0.67 electrons, and the two across it 0.77 each on average; Al3's p orbital along the axis of Vzz holds 0.60 electrons, and the two across it 0.79 each on average. These counts move charge from anions to cations, so they compare only between sites with like neighbours, and to about 0.03 electron. In our tests an imbalance of under 0.2 electron followed the gradient poorly.", "At Hf and Pd, a coarser mesh of k-points may change the gradient by up to a quarter, or by 0.04 × 10²¹ V/m² where it is small."]}, "run_times": {"this_property": ["Our DFT code, r²SCAN single point with electric field gradients (11 atoms, 968 k-points): 7 s on 16 vCPUs (AMD EPYC).", "Our DFT code, r²SCAN single point with electric field gradients (11 atoms, 486 k-points): 13 s on 4 vCPUs (AMD EPYC).", "Our DFT code, r²SCAN single point (11 atoms, 486 k-points): 17 s on 4 vCPUs (AMD EPYC).", "Together these used 3.9 vCPU-minutes."]}}